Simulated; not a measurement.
{"formula": "AgGaO2", "space_group": "P6_3/mmc", "property": "large polarons", "method": {"name": "r²SCAN, by Fröhlich's model and Feynman's solution of it, from the band masses, the Born charges and the vibrations at Γ", "program": "dft", "known_error": "In our tests on six simple semiconductors and halides, the electrons' coupling lay within 20% of the value that follows from measurements in five (listed by Devreese, arXiv:cond-mat/0004497) and was half of it in CuCl (whose measured phonon we took from memory), and holes, edges of d or f bands and compounds of Pb, Bi or Po weren't tested."}, "notes": ["Masses are in electron masses, at the polar phonons' energy from each band edge, and α is the Fröhlich coupling. The model leaves out short-range forces, which can trap a carrier whatever its α.", "The remaining notes are on the crystal's structure and ground state.", "r²SCAN puts Cu's and Ag's filled d levels too high, so such a compound's gap is typically 0.8 to 1.5 eV too narrow, and can close."], "caution": "Some of these results are doubtful; see the notes after them.", "values": {"electron_frohlich_coupling": 0.766, "electron_polaron_binding_meV": 49, "electron_polaron_mass_m_e": 0.41, "hole_frohlich_coupling": null, "hole_polaron_binding_meV": null, "hole_polaron_mass_m_e": null, "mean_longitudinal_polar_phonon_meV": 64}, "structure": {"cell": {"a": 2.984, "c": 12.418}, "sites": [["Ag", "2c", "1/3", "2/3", 0.25], ["Ga", "2a", 0, 0, 0], ["O", "4f", "1/3", "2/3", 0.0808]], "relaxed_in": "r²SCAN", "starting_structure": "a calculated one from the Open Quantum Materials Database"}, "ground_state": {"method": "r²SCAN", "program": "dft", "energy_above_hull_meV_per_atom": 0, "magnetic_order": "none"}, "notes_on_the_results": {"notes": ["ε∞ is 5.57 and ε₀ is 10.6, and 1/ε∞ − 1/ε₀, as a mean over directions, is 0.0846. The longitudinal polar modes that screen most lie between 54 and 83 meV.", "Electrons, at Γ: the conductivity mass is 0.35, and α uses ⟨√m⟩² = 0.37. Summed over the polar modes, α is 0.77, and with a mean phonon of 63 meV the length √(ħ/2mω) is 12.8 Å. The polaron is bound by 49.1 meV, and its mass is 0.41.", "Holes, at M: their bands are flat in some direction, so they have no mass, and the model doesn't apply.", "With so narrow a calculated gap, ε∞ and a light band's mass can be far off, and the polarons' values with them."]}, "run_times": {"this_property": ["r²SCAN DFPT Γ-point phonons, permittivity and Born charges with their ground state (8 atoms, 243 k-points, further k-points of its own for the field's response): 20 s on 16 vCPUs (AMD EPYC).", "r²SCAN single point with band energies, 4 runs (8 atoms, 128 k-points): from 5 s (bands at 14 k-points) to 7 s (bands at 49 k-points) on 4 vCPUs (AMD EPYC), summing to 23 s.", "Together these used 6.9 vCPU-minutes."]}}